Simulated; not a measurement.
{"formula": "Sm2O2Se", "space_group": "P-3m1", "property": "lattice thermal conductivity", "of": {"temperature_K": 600}, "method": {"name": "the phonons' Boltzmann equation with three-phonon, four-phonon and isotope scattering, and wave-like tunnelling between branches, on forces from r²SCAN", "program": "Our DFT code, phono3py 4.13 and FourPhonon 1.3, with our own scripts for the force constants", "known_error": "In our test of r²SCAN near 300 K on 44 crystals that are bonded in three dimensions, it lay typically 13% above single crystals' measured values and 50% above polycrystals', and one in ten was off by a factor of 2."}, "notes": ["The conductivity is a mean over directions, for the perfect lattice as it is at 0 K, whether or not that survives to this temperature.", "The force constants were fitted to the forces in 114 randomly displaced supercells, with Born charges found by perturbation theory in our DFT code with r²SCAN.", "The strongest bonds set the cubic forces' share, which says little of a loosely held atom.", "The carriers' medians are weighted by the heat that each mode carries, and that of the free path needn't be the product of the other two. These medians follow whichever modes still carry the heat, so more scattering can raise them.", "Branches are counted from the lowest at each wavevector.", "The phonons' mesh has 2,601 wavevectors, and a listed mode's share of the heat is that of all its equivalent wavevectors together. The modes nearest Γ also stand for the longer waves that the mesh misses, so their shares, and those of the lowest frequencies, depend on the mesh.", "Tunnelling between branches is in the conductivity, and is left out of the shares of the heat and of the medians.", "The grains' walls are taken to scatter every phonon. The values by axis within one grain have the bulk crystal's tunnelling.", "The 4f levels of Sm, which scatter phonons and hold heat in a real crystal, are left out.", "Wavevectors q are in the reciprocal axes of the conventional cell.", "Our tests of these vibrations against measurement had no crystal with a partly filled 4f shell in the core.", "The remaining notes are on the crystal's structure and ground state.", "Sm is calculated as trivalent, with its 4f electrons held in the core, so their moment and levels are left out. Its PAW file is pslibrary's, regenerated with an added f projector that was set by agreement with VASP.", "Sm's empty 4f level may really lie below the conduction band, and narrow the gap.", "The gap in r²SCAN is usually too narrow, unless a real 4f level lies inside it."], "caution": "The crystal's structure or ground state is in some doubt; see the notes after the results.", "structure": {"cell": {"a": 3.935, "c": 6.943}, "sites": [["Sm", "2d", "1/3", "2/3", 0.2895], ["O", "2d", "1/3", "2/3", 0.6254], ["Se", "1a", 0, 0, 0]], "relaxed_in": "r²SCAN", "starting_structure": "a measured one from the Crystallography Open Database"}, "values": {"conductivity_W_per_m_K": 6.4, "conductivity_by_axis_W_per_m_K": {"a": 7.2, "b": 7.2, "c": 4.7}, "isotopically_pure_conductivity_W_per_m_K": 6.6, "conductivity_in_100_nm_grains_W_per_m_K": 4.8, "conductivity_by_axis_within_one_100_nm_grain_W_per_m_K": {"a": 5.5, "b": 5.5, "c": 3.5}, "frequency_below_which_heat_is_carried_in_100_nm_grains_cm-1": {"50%": 88, "90%": 143}, "percent_of_heat_by_the_lowest_three_branches_in_100_nm_grains": 76, "lattice_thermal_diffusivity_mm2_per_s": 3.0, "isochoric_heat_capacity_MJ_per_m3_K": 2.15, "heat_carriers": {"median_free_path_nm": 21, "median_speed_km_per_s": 2.4, "median_lifetime_ps": 9.0, "percent_of_heat_capacity_that_carries_half_the_heat": 3.1}, "frequency_below_which_heat_is_carried_cm-1": {"50%": 79, "90%": 133}, "percent_of_heat_by_frequency_cm-1": {"0 to 20": 2, "20 to 40": 15, "40 to 60": 17, "60 to 80": 17, "80 to 100": 20, "100 to 120": 13, "120 to 140": 7, "140 to 160": 4, "over 160": 5}, "percent_of_heat_by_branch": {"1": 30, "2": 26, "3": 26, "4": 7, "5": 4, "6": 1, "7 to 15": 6}, "modes_that_carry_the_most_heat": [{"branch": 3, "at": "q = (1/17, 0, 0)", "equivalent_wavevectors": 6, "frequency_cm-1": 29, "speed_km_per_s": 5.0, "lifetime_ps": 49, "percent_of_heat": 3.8}, {"branch": 1, "at": "q = (1/17, 0, 0)", "equivalent_wavevectors": 6, "frequency_cm-1": 15, "speed_km_per_s": 2.6, "lifetime_ps": 75, "percent_of_heat": 1.6}, {"branch": 3, "at": "q = (1/17, 0, 1/9)", "equivalent_wavevectors": 6, "frequency_cm-1": 40, "speed_km_per_s": 5.0, "lifetime_ps": 22, "percent_of_heat": 1.4}, {"branch": 1, "at": "q = (0, 2/17, 1/9)", "equivalent_wavevectors": 6, "frequency_cm-1": 34, "speed_km_per_s": 2.4, "lifetime_ps": 110, "percent_of_heat": 1.3}, {"branch": 1, "at": "q = (0, 1/17, 1/9)", "equivalent_wavevectors": 6, "frequency_cm-1": 22, "speed_km_per_s": 2.8, "lifetime_ps": 63, "percent_of_heat": 1.3}, {"branch": 2, "at": "q = (0, 1/17, 1/9)", "equivalent_wavevectors": 6, "frequency_cm-1": 23, "speed_km_per_s": 2.8, "lifetime_ps": 61, "percent_of_heat": 1.3}, {"branch": 3, "at": "q = (1/17, 1/17, 1/9)", "equivalent_wavevectors": 12, "frequency_cm-1": 57, "speed_km_per_s": 4.8, "lifetime_ps": 12, "percent_of_heat": 1.2}, {"branch": 3, "at": "q = (1/17, 1/17, 0)", "equivalent_wavevectors": 6, "frequency_cm-1": 50, "speed_km_per_s": 4.8, "lifetime_ps": 20, "percent_of_heat": 1.1}], "heat_capacity_weighted_anharmonic_linewidth_percent_of_frequency": 2.8, "cubic_forces_at_classical_thermal_displacements_percent_of_harmonic": 21, "four_phonon_percent_of_heat_carrying_phonons_scattering": 10, "tunnelling_percent_of_conductivity": 3}, "ground_state": {"method": "r²SCAN", "program": "our DFT code", "energy_above_hull_meV_per_atom": 0, "magnetic_order_without_4f_moments": "none"}, "notes_on_the_results": {"notes": ["The conductivity would be 14% higher without four-phonon scattering, and 2% lower in the relaxation-time approximation.", "Our own correction for the longest sound waves, which phono3py's mesh samples poorly, gives 6% of the conductivity.", "Tunnelling isn't calculated again for the mean values without four-phonon scattering, with one isotope of each element and in grains, but is held at 0.17 W/(m K).", "By the fitted force constants, the lowest optical mode at Γ is 106 cm⁻¹, moving the atoms mostly perpendicular to c, with 98% of its kinetic energy on Sm; and the lowest mode of the waves that double the cell, at A, is 62 cm⁻¹, moving the atoms mostly perpendicular to c, with 92% of its kinetic energy on Sm.", "A separate calculation of its harmonic spectrum, by frozen waves, found no imaginary mode at its own wavevectors.", "The remaining notes are on the crystal's structure and ground state.", "Learned potentials relaxed some other structures of this formula and put them higher, and DFT didn't calculate them, so one may still be lower."]}, "run_times": {"this_property": ["Drawing of randomly displaced supercells: 1 s on 4 vCPUs (AMD EPYC).", "Our DFT code, r²SCAN single point, 116 runs: from 9 s (20 atoms, 8 k-points) to 35 s (30 atoms, 8 k-points) on 4 vCPUs (AMD EPYC), summing to 33 min.", "Our DFT code, r²SCAN single point, 2 runs (30 atoms, 18 k-points): 13 to 22 s each on 16 vCPUs (AMD EPYC).", "Our DFT code, r²SCAN DFPT permittivity and Born charges with their ground state (5 atoms, 144 k-points, 144-point k-mesh for the field's response in a reduced basis, 400-point k-mesh for the sum of the electric susceptibility): 69 s on 4 vCPUs (AMD EPYC).", "phono3py and FourPhonon, phonon Boltzmann transport with three-phonon scattering and randomly sampled four-phonon processes, after a fit of force constants to given forces (5 atoms, 2,601 three-phonon q-points): 2.9 min on 16 vCPUs (Intel Xeon).", "Together these used 3.2 vCPU-hours."]}}